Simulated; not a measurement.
{"formula": "NaSnClF2", "space_group": "P2_1/m", "property": "refractive index and optical absorption", "method": {"name": "r²SCAN by independent particles, moved to HSE06's gap, without excitons, local fields, phonons or spin–orbit coupling", "program": "dft", "known_error": "In our tests on 54 crystals with direct gaps over 1.2 eV, it missed the refractive index measured below the gap by 3% on average, while Abbe numbers were about a quarter too high, and absorption near the edge was often only half the measured."}, "notes": ["The onsets rest on HSE06's gap, which is too narrow in such halides, and leave out excitons, which lower a real edge and so take back part of that error. In our tests on five, that gap lay from 1.5 eV under the measured edge of absorption to 0.3 above it.", "Coordinates of k are in the reciprocal axes of the conventional cell.", "The remaining notes are on the crystal's structure and ground state.", "The gap of a halide in r²SCAN is typically 25 to 35% too narrow, by our tests."], "values": {"refractive_index_at_long_wavelengths": 1.8, "electronic_permittivity": 3.22, "refractive_index_at_589_nm": 1.85, "refractive_index_at_589_nm_by_polarisation": {"at 39° from a": 1.76, "along b": 1.89, "at 29° from c": 1.89}, "birefringence_at_long_wavelengths": 0.116, "birefringence_at_589_nm": 0.133, "abbe_number": 22, "onset_of_direct_absorption_at_1_per_μm_eV": 4.71, "onset_above_band_gap_eV": 0.21, "onset_of_direct_absorption_at_10_per_μm_eV": 4.85, "direct_absorption_at_589_nm_per_μm": 0, "efficiency_of_an_ideal_solar_cell_0.5_μm_thick_by_direct_absorption_percent": 0.0}, "structure": {"cell": {"a": 6.234, "b": 3.935, "c": 7.948, "beta": 100.9}, "sites": [["Na", "2e", 0.1871, 0.25, 0.4204], ["Sn", "2e", 0.2189, 0.25, 0.8853], ["Cl", "2e", 0.5911, 0.25, 0.3254], ["F", "2e", 0.974, 0.25, 0.1065], ["F", "2e", 0.9965, 0.25, 0.6559]], "relaxed_in": "r²SCAN", "starting_structure": "a calculated one from the Alexandria database"}, "ground_state": {"method": "r²SCAN", "program": "dft", "energy_above_hull_meV_per_atom": 14, "magnetic_order": "none"}, "notes_on_the_results": {"notes": ["Every transition is moved up by 0.60 eV, which makes the least direct gap 4.71 eV, as in HSE06. The band gap in HSE06 is 4.50 eV, and without phonons nothing is absorbed between the two.", "The transition across r²SCAN's least direct gap, at a point near k = (0.13, 0, 0.25), is allowed: its Kane energy 2|p|²/m is 1.77 eV, as a mean over polarisations.", "Some polarisation reaches 1 per μm at 4.71 eV, and at 4.83 eV all of them do, a spread of 0.12 eV. The first polarisation lies at 15° from a and the last along b, 90° apart.", "Up to 12 eV, the mean ε₂, smoothed by 0.1 eV, has peaks of 4.2 at 5.3 eV, 5.2 at 6.8 eV, 1.8 at 9.3 eV and 2.4 at 11.4 eV."]}, "run_times": {"this_property": ["HSE06 single point with band energies (10 atoms, 30 k-points, bands at 10 k-points): 10 s on 16 vCPUs (Intel Xeon).", "r²SCAN single point with independent-particle optics (10 atoms, 80 k-points, 82 bands, k·p interpolation between the k-points): 51 s on 4 vCPUs (Intel Xeon).", "r²SCAN single point with independent-particle optics (10 atoms, 80 k-points, 1 k-point for the optics, 21 empty bands): 16 s on 4 vCPUs (Intel Xeon).", "Together these used 7.1 vCPU-minutes."]}}